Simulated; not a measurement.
{"formula": "Ca2Ag2F7", "space_group": "C2/m", "property": "a calculation that gave no result", "of": {"calculation": "a fit to the energies of spin orders", "settings": {"transition": "Curie"}}, "method": {"name": "a fit to the energies of spin orders, for the crystal as relaxed in r²SCAN", "program": "The DFT code for the ground state"}, "notes": ["The remaining notes are on the crystal's structure and ground state.", "r²SCAN can choose the wrong magnetic order, or give one to a crystal that really has none."], "caution": "The crystal's structure or ground state is in some doubt; see the notes after the results.", "structure": {"cell": {"a": 6.747, "b": 10.276, "c": 6.05, "beta": 100.91}, "sites": [["Ag", "4i", 0.2687, 0, 0.385], ["Ca", "4g", 0, 0.3174, 0], ["F", "2c", 0, 0, 0.5], ["F", "4i", 0.4456, 0, 0.7706], ["F", "8j", 0.2388, 0.1909, 0.1924]], "relaxed_in": "r²SCAN", "starting_structure": "a calculated one from the Alexandria database"}, "ground_state": {"method": "r²SCAN", "program": "dft", "energy_above_hull_meV_per_atom": 149, "magnetic_order": "ferromagnetic", "kind_of_order_is_decided_in_this_method": false}, "notes_on_the_results": {"notes": ["The calculation in r²SCAN gave no ordering temperature. The couplings were to be fitted to the energies of collinear orders. 16 runs were made, in cells of up to 22 atoms, of which 6 are left out, for moments that changed their sizes or directions. The k-meshes have 42 to 96 points. That leaves too few to fix the couplings, so there are no values. Spins that turn over or change size with their order don't follow a Heisenberg model.", "The remaining notes are on the crystal's structure and ground state.", "The magnetic order is undecided, since the lowest states are too close to rank with confidence.", "The gap depends on the order: in r²SCAN and on the same k-points, another state, with opposed spins and no net moment, has a gap that is 0.08 eV wider.", "Where a spin is spread over several atoms, as here, the gap in r²SCAN was typically about half of HSE06's in our tests."]}, "run_times": {"this_calculation": ["r²SCAN single point, 2 runs (11 atoms, 96 k-points, spin-polarised): 24 to 45 s each on 4 vCPUs (AMD EPYC).", "r²SCAN single point, 19 runs (22 atoms, spin-polarised): from 9 s (48 k-points) to 53 s (60 k-points) on 16 vCPUs, summing to 4.5 min.", "Together these used 77 vCPU-minutes."]}}